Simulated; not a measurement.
{"formula": "Tl2PbS2", "space_group": "P-3m1", "property": "electric field gradients and quadrupole couplings", "method": {"name": "r²SCAN+rVV10", "program": "dft", "known_error": "These runs use's own PAW data, which differ from the ground state's."}, "notes": ["The gradients are for atoms at rest. Vzz is the tensor's principal value of largest size. A coupling is the size of eQVzz/h, for the isotope's tabulated quadrupole moment Q (Stone, IAEA, INDC(NDS)-0833, 2021).", "Spin–orbit coupling is left out, which can move the gradients at and beside Tl and Pb. In our tests it moved some heavy elements' by next to nothing, and Bi's in Bi₂Se₃ by over half.", "We haven't compared a gradient at Tl and Pb with measurement, so the known error doesn't cover it."], "caution": "Some of these results are doubtful; see the notes after them.", "values": {"sites": {"Tl": {"Vzz_1e21_V_per_m2": -10.5, "asymmetry": 0.0}, "Pb": {"Vzz_1e21_V_per_m2": -0.07, "asymmetry": 0.0}, "S": {"Vzz_1e21_V_per_m2": -0.62, "asymmetry": 0.0, "Vzz_axis": "along c", "isotope": "33S", "quadrupole_coupling_size_MHz": 1.05, "highest_NQR_line_MHz": 0.523}}}, "structure": {"cell": {"a": 4.147, "c": 9.602}, "sites": [["Tl", "2d", "1/3", "2/3", 0.3543], ["Pb", "1a", 0, 0, 0], ["S", "2d", "1/3", "2/3", 0.8198]], "relaxed_in": "r²SCAN+rVV10", "starting_structure": "a calculated one from the Open Quantum Materials Database"}, "ground_state": {"method": "r²SCAN+rVV10", "program": "dft", "energy_above_hull_meV_per_atom": 6, "magnetic_order": "none"}, "notes_on_the_results": {"notes": ["By Löwdin's projections in the DFT code, S's p orbital along the axis of Vzz holds 1.55 electrons, and the two across it 1.54 each on average. These counts move charge from anions to cations, so they compare only between sites with like neighbours, and to about 0.03 electron. In our tests an imbalance of under 0.2 electron followed the gradient poorly.", "At Tl and Pb, a coarser mesh of k-points may change the gradient by up to a quarter, or by 0.04 × 10²¹ V/m² where it is small.", "The remaining notes are on the crystal's structure and ground state.", "The ground state's bands, in r²SCAN+rVV10, touch or overlap only slightly, and that functional can close a real gap."]}, "run_times": {"this_property": ["r²SCAN+rVV10 single point with electric field gradients (5 atoms, 3,087 k-points): 30 s on 4 vCPUs (Intel Xeon).", "r²SCAN+rVV10 single point with electric field gradients on a coarser k-mesh as a check (5 atoms, 1,575 k-points): 20 s on 4 vCPUs (Intel Xeon).", "r²SCAN+rVV10 single point (5 atoms, 324 k-points): 10 s on 4 vCPUs (Intel Xeon).", "Together these used 4.0 vCPU-minutes."]}}